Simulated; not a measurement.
{"formula": "K2Sn2O3", "space_group": "I2_13", "property": "piezoelectric response", "method": {"name": "r²SCAN, from the Berry phases and stresses of strained cells, the Born charges and the vibrations at Γ, at 0 K", "program": "dft", "known_error": "In our tests of r²SCAN on three crystals like wurtzite, d₃₃ was 2 to 20% from the measured one, and a soft crystal's coefficients, or those whose electrons' and atoms' parts largely cancel, can be much further off."}, "notes": ["The coefficients are the independent ones of one domain, in Voigt's notation, with x along a and y in the plane of a and b. e is for a held strain, and d for a free crystal. Both change sign in the inverted crystal.", "The values leave out spin–orbit coupling.", "The remaining notes are on the crystal's structure and ground state.", "The gap in r²SCAN is typically 20 to 30% too narrow, by our tests."], "caution": "Some of these results are doubtful; see the notes after them.", "values": {"largest_longitudinal_e_C_per_m2": 0.05, "largest_longitudinal_d_pC_per_N": 1.1, "largest_shear_d_pC_per_N": 2.0, "size_of_hydrostatic_d_pC_per_N": 0.0, "largest_longitudinal_g_mV_m_per_N": 14.4, "largest_thickness_coupling_k2_percent": 0.1, "largest_shear_thickness_coupling_k2_percent": 0.1, "largest_clamped_film_e31f_C_per_m2": 0.04, "largest_harvesting_figure_GPa": 0.02, "e_C_per_m2": {"e14": -0.04}, "d_pC_per_N": {"d14": -2.0}, "elastic_constants_GPa": {"C11": 48.4, "C12": 15.5, "C44": 20.7}}, "structure": {"cell": {"a": 8.362}, "sites": [["K", "8a", 0.0093, 0.0093, 0.0093], ["Sn", "8a", 0.2449, 0.2449, 0.2449], ["O", "12b", 0.2668, 0, 0.25]], "relaxed_in": "r²SCAN", "starting_structure": "a calculated one from the Materials Project"}, "ground_state": {"method": "r²SCAN", "program": "dft", "energy_above_hull_meV_per_atom": 0, "magnetic_order": "none"}, "notes_on_the_results": {"notes": ["The longitudinal e is largest in size along [111], at −0.05 C/m². Of that, +0.03 comes from the electrons with the atoms held, and −0.08 from the atoms' shifts, to which the vibration at 531 cm⁻¹ (93% O, by kinetic energy) gives −0.07.", "A plate's most nearly longitudinal thickness vibration has a coupling k² of up to 0.1%, with the plate's normal along [111]. Along it, the static permittivity with the cell held is 8.9, and the stiffness against stretching is 54 GPa. A shear thickness vibration's k² is up to 0.1%, with the normal along (x, y, z) = (0.71, 0.00, 0.71). Its motion is along (x, y, z) = (0.00, 1.00, 0.00), with an e of 0.04 C/m² in size and a stiffness at zero field of 20.7 GPa. The static permittivity along that normal is 8.9.", "In a film that its substrate holds in the plane, the transverse coefficient e₃₁,f, which is the charge on its faces for a stretch in the plane, is up to 0.04 C/m² in size, with the film's normal along [001]. The harvesting figure e₃₁,f²/ε is under 0.1 GPa.", "In size, the largest longitudinal d is 1.1 pC/N, along [111]. The largest voltage coefficient g of a plate with electrodes on its faces, which is d over the free crystal's permittivity, both along its normal, is 14.4 mV m/N, along [111]. The largest shear coefficient of any cut is 2.0 pC/N in size, with the field along [001], and the shear in the plane normal to the field. The crystal isn't polar, so an equal pressure on all sides gives no polarisation.", "No total e here reaches 0.1 C/m², and two programs' values can differ by 0.02 C/m², so e and the figures that follow from it are rough."]}, "run_times": {"this_property": ["r²SCAN DFPT Γ-point phonons, permittivity and Born charges with their ground state (14 atoms, 4×4×4 k-mesh, further k-points of its own for the field's response): 67 s on 16 vCPUs (Intel Xeon).", "r²SCAN single point with Berry-phase polarisation, 3 runs (14 atoms, 5×5×5 k-mesh): 32 to 83 s each on 4 vCPUs (Intel Xeon), summing to 3.2 min.", "Together these used 31 vCPU-minutes."]}}